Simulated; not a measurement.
{"formula": "MgInCr4Se8", "space_group": "F-43m", "property": "magnetic moments under pressure", "method": {"name": "r²SCAN, from cells of slightly less and more volume with the shape and atoms relaxed, at 0 K", "program": "dft", "known_error": "In our tests of r²SCAN on three strongly magnetic metals, the net moment's fall with pressure was within 12% of the measured one in two of them, but three times too small in YFe₂, and in 29 crystals whose d ln m/d ln V was 1 or more, another meta-GGA found no magnetic order in half, and typically differed by a factor of two in the rest."}, "notes": ["The remaining notes are on the crystal's structure and ground state.", "Without a U, r²SCAN can turn an insulating sulfide or selenide with moments into a metal, as r²SCAN did GaV₄S₈ in our tests, though most such metals had no gap in HSE06 either.", "r²SCAN can give a metal moments that are too large, or that the real one lacks, and can choose the wrong order."], "values": {"log_moment_slope_with_log_volume": 0.46, "hydrostatic_bulk_modulus_GPa": 66.8}, "structure": {"cell": {"a": 10.819}, "sites": [["Mg", "4a", 0, 0, 0], ["In", "4c", 0.25, 0.25, 0.25], ["Cr", "16e", 0.6277, 0.6277, 0.6277], ["Se", "16e", 0.3897, 0.3897, 0.3897], ["Se", "16e", 0.8633, 0.8633, 0.8633]], "relaxed_in": "r²SCAN", "starting_structure": "a guess, made by putting other elements into another crystal's structure, and relaxing or resizing it with learned potentials"}, "ground_state": {"method": "r²SCAN", "program": "dft", "energy_above_hull_meV_per_atom": 12, "magnetic_order": "ferromagnetic"}, "notes_on_the_results": {"notes": ["With 2% less and more volume (steps of 0.02 in ln V), and the shape and atoms relaxed, in the same magnetic order, the pressure changes by +1.40 and −1.27 GPa, which is a bulk modulus of 66.8 GPa.", "The integral of the spin density's size, which is 1.08 μB per atom, changes by −0.92% when squeezed and by +0.94% when stretched, so d ln m/d ln V is 0.46. The net moment changes by −0.006 and +0.005 μB per formula unit.", "The remaining notes are on the crystal's structure and ground state.", "The ground state's Fermi level lies about 0.8 eV above a gap of about 0.6 eV, with 1 electron between them for every 14 atoms."]}, "run_times": {"this_property": ["r²SCAN relaxation in a fixed cell, 3 runs (14 atoms, 7×7×7 k-mesh, spin-polarised): from 48 s (3 steps) to 68 s (4 steps) on 16 vCPUs (AMD EPYC), summing to 2.8 min."]}}